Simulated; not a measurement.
{"formula": "CrOBr", "space_group": "Pmmn", "property": "band gap", "method": {"name": "HSE06, without phonons or spin–orbit coupling", "program": "dft", "known_error": "In our tests on 44 magnetic insulators of 3d metals, HSE06 missed the measured gap, mostly an edge of absorption, by 0.7 eV on average, and was usually too wide."}, "notes": ["The least direct gap is taken within one spin.", "HSE06's band edges were sought on its k-mesh, at points where the ground state's bands lie at or near their edges, and where its own levels pointed to a narrower gap. So a place that symmetry doesn't fix is usually taken from those bands, and is only rough.", "Excitations within a partly filled d shell can absorb light far below this gap.", "Coordinates of k are in the reciprocal axes of the conventional cell.", "The remaining notes are on the crystal's structure and ground state.", "r²SCAN+U+rVV10 can choose the wrong magnetic order, or give one to a crystal that really has none."], "caution": "The crystal's structure or ground state is in some doubt; see the notes after the results.", "values": {"band_gap_eV": 2.77, "gap_type": "indirect", "valence_top_at": "zone-boundary point k = (0, 0, 0.5)", "conduction_bottom_at": "near k = (0.32, 0, 0.5)", "least_direct_gap_eV": 3.0, "least_direct_gap_at": "near k = (0.25, 0, 0.5)", "sizes_of_the_largest_moments_within_atomic_spheres_μB": {"Cr": 2.49}}, "structure": {"origin_choice": 2, "cell": {"a": 3.29, "b": 3.858, "c": 8.224}, "sites": [["Cr", "2a", 0.25, 0.25, 0.1003], ["O", "2b", 0.25, 0.75, 0.0486], ["Br", "2b", 0.25, 0.75, 0.6755]], "relaxed_in": "r²SCAN+U+rVV10 (U = 1 eV on Cr)", "starting_structure": "a measured one from the Crystallography Open Database"}, "ground_state": {"method": "r²SCAN+U+rVV10", "program": "dft", "energy_above_hull_meV_per_atom": 59, "band_gap_eV": 1.51, "magnetic_order": "ferromagnetic", "kind_of_order_is_decided_in_this_method": false}, "notes_on_the_results": {"notes": ["Both edges belong to the majority spin.", "The remaining notes are on the crystal's structure and ground state.", "The magnetic order is undecided, since the lowest states are too close to rank with confidence.", "The gap depends on the order: in r²SCAN+U+rVV10 and on the same k-points, another state, with opposed spins and no net moment, has a gap that is 0.16 eV wider."]}, "run_times": {"this_property": ["HSE06 single point with band energies (6 atoms, 64 k-points, bands at 2 k-points, spin-polarised): 15 s on 16 vCPUs (AMD EPYC)."]}}